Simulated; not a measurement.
{"material": "amorphous Ho₂Ti₂O₇ on 4H-SiC", "family": "amorphous insulators on GaN and silicon carbide", "design": {"channel": "4H-SiC", "host": "Ti", "guest": "Ho", "share": 0.5, "nitrogen": 0}, "what": "one cell of amorphous Ho₂Ti₂O₇", "formula": "Ho18Ti18O63", "method": "Quenched from the melt with the learned potential PET-MAD, which also gave the vibrations, and relaxed with its cell in r²SCAN (our DFT code). The gap with vibrations is from one snapshot, so its difference from the gap at rest is noisy. A gap is at Γ. It passes over one filled level for every 20 anions, and up to as many empty ones that are spread over fewer than ten atoms. The optical permittivity is from r²SCAN in VASP.", "check_against_measurements": {"summary": "Barriers for holes were compared with 18 photoemission values from three groups, mostly of simple oxides on GaN. A change of insulator within one group's values was 0.63 eV off, against 1.03 eV for predicting no change, but among the metal oxides alone it was hardly better than predicting no change. Barriers for electrons failed the same check (1.6 eV off, no better than no change), and oxynitrides, the interface's own dipole and the other properties are unchecked.", "properties": {"barrier for holes": {"bar": "missed, with an error in a change of 0.63 eV, where 0.5 was allowed and predicting no change gives 1.03", "least_change_taken_as_resolved": "0.65 eV"}}, "failed": {"barrier for electrons": "an error in a change of 1.63 eV, against a bar of 0.50 and 1.60 for predicting no change"}}, "known_limit": "Against 12 measured cases on GaN and SiC, ten of this method's conduction edges were within about 0.8 eV, as often high as low. MgO's was about 3 eV too low, and that of an oxide of Al and Ti 1.5 eV too high. So a change in the barrier for electrons between insulators was no better than predicting none. Where our DFT code holds a lanthanide's 4f shell in the core, it uses pslibrary's PAW files with an added f projector. That projector was set by agreement with VASP, so a repeat in VASP isn't wholly independent.", "caveats": ["The learned potential treated Ho as Y. DFT has Ho with its 4f shell in the core, so the edges leave out any 4f levels.", "By our own rule, a cell is partly crystallised if its cations' strongest Bragg peak is over half a perfect crystal's. Glassy ones have 0.15 to 0.4 of it, and some lie between.", "The hybrid's gaps of these glasses can miss those of real films by about 2 eV either way. Silica's is 9.9 eV against a measured 8.9 (Afanas'ev and Stesmans, 2000), and MgO's barriers on GaN are 2.3 eV for holes and 0.1 for electrons, against a measured 1.2 and 2.8 (Supardan and colleagues, 2019)."], "quench_ps": 14.4, "partly_crystallised": false, "density_g_cm3": 6.075, "optical_permittivity_zz": 4.215, "gap_ev": {"r2scan": 3.64, "hse06": 4.812, "dielectric_dependent_pbe0": 5.457, "dielectric_dependent_pbe0_with_vibrations": 5.303}, "cations": {"Ho": {"anions_around": 6.778, "median_bond_angstrom": 2.296}, "Ti": {"anions_around": 5.222, "median_bond_angstrom": 1.907}}, "largest_force_left_ev_angstrom": 0.052, "structure_from_learned_potential": {"lattice_angstrom": [[11.065, 0.0, 0.0], [0.0, 11.065, 0.0], [0.0, 0.0, 11.065]], "sites_fractional": [["O", 0.051, 0.2834, 0.907], ["Ti", 0.8345, 0.1493, 0.3911], ["O", 0.2297, 0.5845, 0.0301], ["O", 0.4106, 0.8706, 0.3757], ["Ti", 0.5907, 0.4218, 0.2137], ["Ti", 0.3984, 0.7974, 0.7119], ["O", 0.3051, 0.1723, 0.4531], ["Ti", 0.7236, 0.6073, 0.4475], ["O", 0.2975, 0.4394, 0.4848], ["O", 0.249, 0.2602, 0.7234], ["Ho", 0.9066, 0.3935, 0.8109], ["O", 0.2922, 0.3414, 0.9857], ["O", 0.9011, 0.8801, 0.6084], ["O", 0.2583, 0.0523, 0.1733], ["O", 0.6134, 0.9038, 0.2387], ["Ho", 0.5837, 0.9093, 0.9022], ["Ho", 0.3631, 0.1081, 0.6608], ["Ho", 0.6473, 0.7059, 0.1764], ["O", 0.5908, 0.5041, 0.5379], ["Ho", 0.6952, 0.3273, 0.5831], ["O", 0.7826, 0.7181, 0.0439], ["O", 0.8168, 0.273, 0.9624], ["Ti", 0.1372, 0.903, 0.5781], ["Ho", 0.1089, 0.3994, 0.0555], ["O", 0.5327, 0.5428, 0.1233], ["O", 0.8095, 0.1408, 0.2179], ["O", 0.7492, 0.2366, 0.7593], ["O", 0.5049, 0.7773, 0.0543], ["O", 0.4831, 0.4584, 0.8537], ["Ti", 0.3423, 0.3647, 0.8327], ["Ti", 0.9337, 0.6795, 0.0172], ["O", 0.2958, 0.8622, 0.5946], ["Ho", 0.3911, 0.9055, 0.1796], ["O", 0.478, 0.3937, 0.3306], ["O", 0.0237, 0.5347, 0.6979], ["O", 0.8695, 0.7206, 0.7976], ["O", 0.0204, 0.8058, 0.9502], ["O", 0.9629, 0.0527, 0.7908], ["O", 0.0791, 0.9884, 0.4343], ["Ti", 0.1818, 0.6719, 0.1615], ["Ti", 0.9258, 0.8659, 0.7821], ["Ho", 0.3287, 0.1463, 0.0075], ["Ho", 0.9353, 0.672, 0.5895], ["O", 0.9944, 0.8848, 0.225], ["O", 0.5971, 0.297, 0.106], ["O", 0.9338, 0.3684, 0.149], ["Ti", 0.4495, 0.2371, 0.4122], ["O", 0.0655, 0.4761, 0.4317], ["Ho", 0.4324, 0.5847, 0.4484], ["Ti", 0.0909, 0.1612, 0.7826], ["O", 0.7568, 0.9568, 0.7735], ["O", 0.9873, 0.5387, 0.9413], ["O", 0.7825, 0.1363, 0.5579], ["O", 0.3109, 0.7409, 0.8351], ["O", 0.6123, 0.932, 0.5447], ["O", 0.4518, 0.666, 0.6205], ["O", 0.0218, 0.6322, 0.1599], ["Ti", 0.6132, 0.6008, 0.6949], ["Ho", 0.0812, 0.9743, 0.0598], ["O", 0.4452, 0.2172, 0.8385], ["O", 0.515, 0.2294, 0.5625], ["O", 0.9756, 0.2266, 0.3862], ["Ho", 0.1448, 0.402, 0.6201], ["O", 0.1854, 0.0719, 0.9077], ["O", 0.6651, 0.0902, 0.9468], ["O", 0.5152, 0.1274, 0.3145], ["O", 0.5837, 0.7018, 0.3765], ["Ho", 0.6273, 0.0988, 0.1539], ["Ti", 0.8099, 0.1117, 0.8657], ["O", 0.8284, 0.4932, 0.5103], ["O", 0.0673, 0.7682, 0.4721], ["O", 0.1646, 0.05, 0.6578], ["O", 0.2708, 0.6096, 0.2942], ["O", 0.0792, 0.805, 0.7125], ["Ti", 0.5647, 0.8736, 0.3957], ["O", 0.4541, 0.9491, 0.7624], ["Ho", 0.1531, 0.142, 0.3196], ["O", 0.7409, 0.2908, 0.3876], ["Ti", 0.2052, 0.464, 0.3527], ["O", 0.7186, 0.6865, 0.6059], ["O", 0.2243, 0.818, 0.1174], ["O", 0.4742, 0.0204, 0.0455], ["O", 0.5562, 0.7165, 0.813], ["O", 0.7168, 0.5208, 0.2808], ["Ti", 0.7643, 0.9776, 0.589], ["Ho", 0.4288, 0.6234, 0.9566], ["Ti", 0.9062, 0.2064, 0.0967], ["Ho", 0.6178, 0.3077, 0.8971], ["O", 0.2515, 0.493, 0.7717], ["Ho", 0.1339, 0.6454, 0.8281], ["O", 0.7055, 0.4711, 0.7555], ["O", 0.0602, 0.1644, 0.1363], ["O", 0.8962, 0.0557, 0.0057], ["O", 0.8224, 0.9732, 0.4101], ["O", 0.0072, 0.2765, 0.6818], ["Ho", 0.8985, 0.4136, 0.335], ["O", 0.1925, 0.3449, 0.2454], ["Ti", 0.9628, 0.87, 0.3775], ["O", 0.8389, 0.7158, 0.3994]]}, "structure_after_r2scan": {"lattice_angstrom": [[11.132, -0.049, -0.039], [-0.049, 10.783, 0.468], [-0.039, 0.468, 11.039]], "sites_fractional": [["O", 0.0551, 0.2871, 0.8981], ["Ti", 0.8286, 0.1532, 0.3896], ["O", 0.2212, 0.5834, 0.0228], ["O", 0.4133, 0.8336, 0.3712], ["Ti", 0.6042, 0.4019, 0.2242], ["Ti", 0.4089, 0.803, 0.7171], ["O", 0.3091, 0.1585, 0.4475], ["Ti", 0.7231, 0.6072, 0.4583], ["O", 0.3049, 0.4556, 0.4787], ["O", 0.2496, 0.2691, 0.7175], ["Ho", 0.9086, 0.3955, 0.8013], ["O", 0.2962, 0.3535, 0.9759], ["O", 0.9004, 0.8858, 0.6182], ["O", 0.2602, 0.0527, 0.1797], ["O", 0.6213, 0.8922, 0.2249], ["Ho", 0.5834, 0.9019, 0.9127], ["Ho", 0.3583, 0.1077, 0.6703], ["Ho", 0.6436, 0.6964, 0.1784], ["O", 0.5836, 0.5055, 0.5448], ["Ho", 0.6893, 0.3234, 0.5772], ["O", 0.7679, 0.716, 0.0349], ["O", 0.8176, 0.2762, 0.959], ["Ti", 0.1429, 0.914, 0.5836], ["Ho", 0.1065, 0.3924, 0.0529], ["O", 0.5365, 0.5292, 0.1304], ["O", 0.8024, 0.1397, 0.2211], ["O", 0.7527, 0.2376, 0.7568], ["O", 0.4918, 0.7678, 0.0573], ["O", 0.4879, 0.4707, 0.8399], ["Ti", 0.3466, 0.3731, 0.821], ["Ti", 0.9146, 0.675, 0.9913], ["O", 0.3059, 0.8902, 0.6008], ["Ho", 0.3776, 0.8887, 0.1754], ["O", 0.4812, 0.3549, 0.3241], ["O", 0.0274, 0.5387, 0.6969], ["O", 0.8757, 0.7133, 0.8125], ["O", 0.0057, 0.8179, 0.9549], ["O", 0.968, 0.0502, 0.8115], ["O", 0.0762, 0.9991, 0.4409], ["Ti", 0.1654, 0.676, 0.1423], ["Ti", 0.9332, 0.8736, 0.7905], ["Ho", 0.3322, 0.1519, 0.0114], ["Ho", 0.9251, 0.6807, 0.6048], ["O", 0.0091, 0.8956, 0.2359], ["O", 0.6026, 0.2904, 0.1054], ["O", 0.9277, 0.372, 0.1491], ["Ti", 0.46, 0.2004, 0.4113], ["O", 0.0735, 0.4776, 0.4186], ["Ho", 0.429, 0.6197, 0.451], ["Ti", 0.0957, 0.1706, 0.7798], ["O", 0.7601, 0.9555, 0.7811], ["O", 0.9885, 0.5306, 0.9362], ["O", 0.7712, 0.1341, 0.5566], ["O", 0.3158, 0.7376, 0.8353], ["O", 0.6095, 0.9133, 0.5427], ["O", 0.451, 0.6733, 0.6249], ["O", 0.0095, 0.6294, 0.1472], ["Ti", 0.6036, 0.5948, 0.7059], ["Ho", 0.0753, 0.9842, 0.0543], ["O", 0.4462, 0.2242, 0.8379], ["O", 0.5147, 0.2084, 0.5638], ["O", 0.9687, 0.2325, 0.3797], ["Ho", 0.1466, 0.418, 0.6111], ["O", 0.196, 0.0781, 0.9094], ["O", 0.6625, 0.087, 0.9466], ["O", 0.5316, 0.0728, 0.3326], ["O", 0.5972, 0.7039, 0.3789], ["Ho", 0.6295, 0.0853, 0.1482], ["Ti", 0.8099, 0.108, 0.8708], ["O", 0.8251, 0.4765, 0.5176], ["O", 0.0698, 0.7736, 0.4926], ["O", 0.1589, 0.0596, 0.6615], ["O", 0.267, 0.6249, 0.2747], ["O", 0.0823, 0.8143, 0.7243], ["Ti", 0.5639, 0.8898, 0.3844], ["O", 0.4625, 0.9553, 0.7702], ["Ho", 0.1523, 0.1461, 0.3125], ["O", 0.7289, 0.2955, 0.3737], ["Ti", 0.2145, 0.4694, 0.3435], ["O", 0.7191, 0.6807, 0.6123], ["O", 0.2136, 0.8279, 0.0915], ["O", 0.4702, 0.0171, 0.0492], ["O", 0.5567, 0.718, 0.8171], ["O", 0.7195, 0.5249, 0.2853], ["Ti", 0.7559, 0.9698, 0.5925], ["Ho", 0.4257, 0.6108, 0.9662], ["Ti", 0.8997, 0.2119, 0.1008], ["Ho", 0.6219, 0.3104, 0.8948], ["O", 0.2554, 0.5051, 0.7532], ["Ho", 0.1391, 0.6403, 0.8274], ["O", 0.7076, 0.4697, 0.7677], ["O", 0.0612, 0.1759, 0.1285], ["O", 0.8863, 0.0558, 0.0214], ["O", 0.8197, 0.9728, 0.4162], ["O", 0.0093, 0.2827, 0.674], ["Ho", 0.9004, 0.4298, 0.3303], ["O", 0.1975, 0.3484, 0.2416], ["Ti", 0.9654, 0.8726, 0.3859], ["O", 0.8499, 0.7152, 0.4111]]}, "run_times": ["r²SCAN and HSE06 on the channel's crystal in our DFT code (8 atoms): 8 s on 16 vCPUs (Intel Xeon).", "melt, quench and vibrations of the glass with PET-MAD, 6 runs (99 atoms): 982 to 1,122 s each on 4 vCPUs (Intel Xeon).", "r²SCAN relaxation of the glass in our DFT code, 6 runs (99 atoms): 205 to 442 s each on 16 vCPUs (AMD EPYC, Intel Xeon).", "levels of the glass in our DFT code, once with HSE06 and twice with dielectric-dependent PBE0, 6 runs (99 atoms): 241 to 452 s each on 16 vCPUs (AMD EPYC).", "melt and quench of the insulator on the channel with PET-MAD, 10 runs (279 atoms): 628 to 1,791 s each on 16 vCPUs (AMD EPYC, Intel Xeon).", "r²SCAN relaxation of the stack in our DFT code, 10 runs (375 atoms): 253 to 463 s each on 16 vCPUs (AMD EPYC, Intel Xeon)."]}